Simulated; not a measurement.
{"formula": "Hg3HfTe2F6", "space_group": "P-3m1", "property": "band gap", "method": {"name": "HSE06, without phonons or spin–orbit coupling, but for the values that name the coupling", "program": "dft", "known_error": "In our tests on 150 semiconductors to which it gave 1 to 4 eV, HSE06 missed the measured gap by 0.3 eV on average, and was up to about 1 eV too narrow in ionic ones."}, "notes": ["HSE06's band edges were sought on its k-mesh, at points where the ground state's bands lie at or near their edges, and where its own levels pointed to a narrower gap. So a place that symmetry doesn't fix is usually taken from those bands, and is only rough.", "The change that spin–orbit coupling makes to the gap is from HSE06 made self-consistent with it.", "In our tests on 16 gaps under 4 eV, HSE06 with the coupling was 0.2 eV narrower than measured on average, and it can be 1 eV narrower in an ionic crystal.", "Coordinates of k are in the reciprocal axes of the conventional cell."], "caution": "The crystal's structure or ground state is in some doubt; see the notes after the results.", "structure": {"cell": {"a": 7.949, "c": 4.666}, "sites": [["Hg", "3e", 0.5, 0, 0], ["Hf", "1b", 0, 0, 0.5], ["Te", "2d", "1/3", "2/3", 0.2883], ["F", "6i", 0.121, 0.879, 0.2619]], "relaxed_in": "r²SCAN+rVV10", "starting_structure": "a calculated one, made by putting other elements into a structure from the Materials Project or the Crystallography Open Database and relaxing it with the learned potential PET-OMat"}, "values": {"band_gap_eV": 3.31, "gap_type": "indirect", "valence_top_at": "M", "conduction_bottom_at": "near k = (0, 0, 0.06)", "least_direct_gap_eV": 3.54, "least_direct_gap_at": "Γ", "band_gap_with_spin_orbit_eV": 3.21, "least_direct_gap_with_spin_orbit_eV": 3.37}, "ground_state": {"method": "r²SCAN+rVV10", "program": "dft", "energy_above_hull_meV_per_atom": 30, "band_gap_eV": 2.78, "band_gap_with_spin_orbit_eV": 2.7, "magnetic_order": "none"}, "notes_on_the_results": {"notes": ["The remaining notes are on the crystal's structure and ground state.", "The crystal's relaxation moved far from the starting structure."]}, "run_times": {"this_property": ["HSE06 single point with band energies, 2 runs (12 atoms): 18 s (36 k-points, bands at 5 k-points) and 26 s (18 k-points, bands at 2 k-points) on 16 vCPUs.", "HSE06+SOC single point with band energies (12 atoms, 18 k-points, bands at 2 k-points): 85 s on 16 vCPUs (AMD EPYC).", "Together these used 34 vCPU-minutes."]}}